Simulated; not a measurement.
{"material": "amorphous Zr₉₁La₉ oxide", "family": "optical oxide films and glasses", "design": {"base": "Zr", "second": "La", "second_percent": 9, "third": null, "third_percent": 0, "fourth": null, "fourth_percent": 0}, "nominal_atomic_percent": {"La": 3.05, "O": 66.16, "Zr": 30.8}, "method": "One cell of this glass, which learned potentials quenched from the melt and DFT then relaxed. One cell's values scatter about the glass's. Springs kept the hot anions from pairing. So fast a quench leaves more disorder than a real glass has, and the composition may really crystallise or unmix. VASP then calculated the cells in r²SCAN+rVV10 at one k-point, without spin. A cell counts as relaxed if no force is over 0.15 eV/Å. A learned potential proposes how the ions follow a strain or a field, and directions in which it slides are pinned. That can leave one cell's modulus a fifth too high. The moduli are Voigt's averages, an upper bound. Neighbours are counted within 1.32 times the cation's usual distance to its three nearest anions, and their means are over the cations. The mean bond length averages each kind of bond's median. The formation energy is from the elements' crystals and molecules, whose runs had their own cutoff and k-meshes, with no correction. The electrons' responses are plain r²SCAN's. The spectrum is of independent electrons on a finer mesh, with the empty bands raised by HSE06's shift. Tauc's line is fitted where α is 30,000 to 200,000 per cm, and no gap is given where it ends well below the cells' lowest transitions. The index is at 633 nm, from ε∞ in a finite field, with that spectrum's dispersion.", "check_against_measurements": {"summary": "Against measurements on dense films and bulk glasses of oxides and oxynitrides, this method's mean error, and its root-mean-square error in a change, were: density 1% low and 5% (45 cases); Young's modulus 18% low and 21% (29 cases); index 1% high and 3% (34 cases); dielectric constant κ 3% low and 37% (76 cases); Tauc gap 13% low and 23% (31 cases, and 1 with no value). Over amorphous materials of all sorts, they were 1% high and 2% for 50 bond lengths, and 1% high and 13% for 53 coordination numbers. No formation energy or thermal conductivity was compared.", "properties": {"density": {"bar": "met", "least_change_taken_as_resolved": "12%"}, "Young's modulus": {"bar": "missed, with an error in a change of 21% (23% among films), against a bar of 11% and 64% for predicting no change", "least_change_taken_as_resolved": "26%"}, "refractive index": {"bar": "missed, with an error in a change of 4.1% among films, against a bar of 3.5% and 19% for predicting no change", "least_change_taken_as_resolved": "7%"}, "dielectric constant κ": {"bar": "missed, with an error in a change of 37% (45% among films), against a bar of 15% and 90% for predicting no change", "least_change_taken_as_resolved": "57%"}, "Tauc gap": {"bar": "missed, with an error in a change of 23%, against a bar of 9% and 39% for predicting no change", "least_change_taken_as_resolved": "26%"}, "mean bond length": {"bar": "missed, with an error in a change of 2.7% among films, against a bar of 2% and 22% for predicting no change", "least_change_taken_as_resolved": "4%"}, "mean coordination number": {"bar": "missed, with an error in a change of 13% (15% among films), against a bar of 10% and 69% for predicting no change", "least_change_taken_as_resolved": "17%"}}}, "known_limit": "In the comparison with measurements, five of nine films with much La or Zr had a calculated κ of 1.6 to 1.8 times the measured one, though two of LaLuO₃ had a third too little. So a rise in κ that comes from adding either may not be real.", "atoms_in_the_cell": {"La": 2, "O": 65, "Zr": 31}, "density_g_per_cm3": 5.577, "youngs_modulus_gpa": 134.748, "mean_coordination": 6.606, "mean_bond_length_angstrom": 2.159, "formation_energy_ev_per_atom": -3.666, "static_dielectric_constant": 23.06, "refractive_index": 2.19, "tauc_gap_ev": 5.097, "bulk_modulus_gpa": 135.604, "shear_modulus_gpa": 50.491, "electronic_dielectric_constant": 4.632, "hse06_gap_between_levels_at_gamma_ev": 5.0, "failures": [], "structure_from_the_learned_potential": {"cubic_cell_side_angstrom": 10.744, "positions_angstrom": {"La": [[4.356, 7.115, 8.96], [1.407, 9.125, 7.454]], "O": [[4.12, 5.063, 4.603], [6.655, 3.011, 3.702], [8.905, 5.577, 1.319], [5.715, 5.29, 10.596], [1.386, 6.956, 8.296], [1.435, 0.42, 8.859], [3.422, 9.172, 8.591], [10.551, 2.514, 1.24], [7.984, 0.933, 8.455], [4.989, 10.683, 0.185], [9.997, 8.245, 2.316], [1.737, 9.767, 3.296], [5.046, 2.669, 5.856], [5.618, 2.01, 9.508], [2.201, 10.681, 5.695], [0.829, 5.121, 6.538], [3.661, 7.639, 0.556], [0.127, 6.846, 4.758], [1.252, 2.072, 4.359], [4.603, 7.858, 3.024], [7.871, 8.577, 7.126], [4.029, 1.131, 7.524], [1.965, 2.964, 6.789], [7.586, 8.769, 4.528], [8.547, 6.459, 3.925], [9.935, 3.931, 3.574], [0.852, 7.352, 0.14], [9.447, 6.652, 7.29], [1.867, 1.526, 1.945], [10.381, 9.425, 5.721], [6.088, 6.07, 7.791], [3.225, 4.303, 1.788], [2.483, 8.043, 5.525], [7.016, 0.715, 5.718], [6.758, 5.528, 5.44], [7.945, 10.411, 0.136], [8.948, 4.121, 5.966], [8.718, 7.757, 10.037], [10.314, 1.532, 6.195], [4.062, 2.052, 3.584], [4.717, 10.64, 5.191], [8.49, 5.259, 9.467], [3.329, 5.805, 6.943], [10.528, 10.31, 0.849], [6.796, 3.547, 7.48], [2.433, 10.293, 0.493], [6.007, 10.163, 8.084], [10.352, 2.226, 9.53], [9.584, 0.196, 3.318], [6.337, 5.403, 2.753], [0.615, 4.948, 1.413], [4.119, 3.853, 8.252], [4.553, 10.33, 2.687], [5.234, 2.549, 1.284], [6.174, 8.127, 10.188], [7.031, 0.466, 2.345], [9.863, 9.732, 8.547], [3.009, 2.045, 10.429], [1.507, 4.574, 4.101], [7.97, 2.947, 0.353], [0.306, 4.779, 9.402], [7.023, 8.051, 1.896], [1.697, 7.079, 2.64], [5.201, 8.032, 5.459], [2.976, 5.219, 9.95]], "Zr": [[0.161, 3.483, 5.544], [4.865, 4.036, 3.035], [8.034, 4.448, 4.13], [3.549, 9.202, 4.329], [9.941, 0.94, 8.076], [3.649, 0.262, 9.261], [0.382, 0.154, 4.524], [0.907, 1.107, 0.069], [1.159, 3.287, 2.571], [4.504, 3.681, 10.235], [7.833, 9.415, 9.043], [6.128, 1.651, 7.491], [10.378, 6.696, 9.22], [3.157, 1.708, 5.719], [9.227, 7.821, 5.568], [7.897, 5.234, 7.505], [2.097, 6.118, 5.234], [6.847, 1.399, 0.332], [3.742, 1.079, 1.595], [2.361, 6.075, 0.975], [6.352, 7.177, 3.894], [9.69, 3.929, 0.095], [6.003, 1.102, 3.982], [5.172, 8.824, 1.217], [5.064, 4.676, 6.515], [6.365, 9.495, 6.174], [1.168, 8.939, 1.475], [10.399, 6.311, 2.808], [8.693, 9.817, 1.982], [7.376, 6.457, 0.264], [2.047, 4.645, 8.124]]}}, "structure_relaxed_by_dft": {"cubic_cell_side_angstrom": 10.727, "positions_angstrom": {"La": [[4.342, 7.106, 8.948], [1.421, 9.122, 7.447]], "O": [[4.066, 5.033, 4.579], [6.635, 3.0, 3.681], [8.872, 5.524, 1.366], [5.702, 5.255, 10.603], [1.41, 6.955, 8.285], [1.448, 0.414, 8.831], [3.434, 9.164, 8.568], [10.547, 2.504, 1.204], [7.992, 0.896, 8.405], [5.01, 10.666, 0.211], [9.991, 8.205, 2.307], [1.743, 9.756, 3.286], [5.061, 2.671, 5.839], [5.601, 1.985, 9.498], [2.205, 10.676, 5.671], [0.83, 5.136, 6.503], [3.648, 7.621, 0.558], [0.133, 6.905, 4.766], [1.278, 2.113, 4.348], [4.589, 7.835, 3.02], [7.826, 8.538, 7.138], [4.028, 1.146, 7.509], [1.954, 2.983, 6.775], [7.56, 8.772, 4.539], [8.539, 6.453, 3.939], [9.88, 3.85, 3.542], [0.86, 7.343, 0.14], [9.441, 6.662, 7.282], [1.845, 1.489, 1.955], [10.35, 9.469, 5.747], [6.069, 6.064, 7.768], [3.191, 4.265, 1.785], [2.478, 8.039, 5.526], [7.008, 0.707, 5.721], [6.716, 5.514, 5.412], [7.924, 10.395, 0.133], [8.924, 4.145, 5.936], [8.708, 7.741, 10.079], [10.309, 1.546, 6.165], [4.059, 2.043, 3.581], [4.71, 10.629, 5.207], [8.47, 5.28, 9.462], [3.335, 5.808, 6.93], [10.524, 10.288, 0.819], [6.799, 3.554, 7.494], [2.464, 10.263, 0.492], [5.969, 10.151, 8.105], [10.333, 2.208, 9.483], [9.595, 0.173, 3.297], [6.33, 5.396, 2.736], [0.6, 4.939, 1.378], [4.115, 3.845, 8.229], [4.575, 10.312, 2.703], [5.215, 2.554, 1.287], [6.167, 8.098, 10.181], [7.052, 0.48, 2.35], [9.864, 9.655, 8.551], [3.005, 2.026, 10.422], [1.369, 4.681, 4.015], [7.962, 2.937, 0.317], [0.286, 4.789, 9.352], [7.016, 8.043, 1.919], [1.712, 7.073, 2.64], [5.18, 8.021, 5.459], [2.968, 5.198, 9.936]], "Zr": [[0.14, 3.504, 5.524], [4.855, 4.017, 3.01], [8.01, 4.439, 4.079], [3.544, 9.199, 4.329], [9.947, 0.898, 8.042], [3.706, 0.257, 9.252], [0.39, 0.184, 4.521], [0.927, 1.098, 0.047], [1.133, 3.272, 2.551], [4.48, 3.661, 10.219], [7.824, 9.37, 9.049], [6.135, 1.666, 7.484], [10.358, 6.722, 9.207], [3.164, 1.721, 5.724], [9.218, 7.843, 5.568], [7.879, 5.244, 7.486], [2.112, 6.121, 5.211], [6.832, 1.39, 0.362], [3.722, 1.064, 1.614], [2.351, 6.05, 0.978], [6.341, 7.167, 3.901], [9.681, 3.926, 0.073], [6.003, 1.088, 3.984], [5.162, 8.798, 1.221], [5.045, 4.675, 6.501], [6.334, 9.482, 6.191], [1.177, 8.918, 1.472], [10.401, 6.276, 2.846], [8.697, 9.777, 1.96], [7.36, 6.414, 0.308], [2.032, 4.651, 8.105]]}}, "run_times": ["melt and quench on the learned potential PET-MAD-S 1.6 (with VASP's single points, to correct its pressure), 6 runs (98 to 103 atoms): 3,134 to 9,835 s each on 4 vCPUs (AMD EPYC, Intel Xeon).", "r²SCAN+rVV10 relaxation in VASP, 6 runs (98 to 103 atoms): 296 to 1,235 s each on 16 vCPUs (AMD EPYC, Intel Xeon).", "r²SCAN response to a field in VASP, 4 runs (98 to 103 atoms): 1,962 to 3,588 s each on 16 vCPUs (AMD EPYC, Intel Xeon).", "r²SCAN+rVV10 force constants in VASP, 4 runs (98 to 103 atoms): 579 to 871 s each on 16 vCPUs (AMD EPYC).", "r²SCAN+rVV10 elastic constants in VASP, with no result: 964 s on 16 vCPUs (AMD EPYC).", "HSE06 levels in VASP, 4 runs (98 to 103 atoms): 255 to 598 s each on 16 vCPUs (AMD EPYC).", "r²SCAN optical spectrum in VASP, 4 runs (98 to 103 atoms): 699 to 2,166 s each on 16 vCPUs (AMD EPYC, Intel Xeon).", "r²SCAN+rVV10 elastic constants in VASP, 5 runs (98 to 100 atoms): 1,048 to 1,892 s each on 16 vCPUs (AMD EPYC)."]}